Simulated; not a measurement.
{"formula": "Fe5V(PO4)6", "space_group": "P1", "property": "electric field gradients and quadrupole couplings", "method": {"name": "r²SCAN+U (U = 2.5 eV on Fe and 1 eV on V)", "program": "dft", "known_error": "In our tests on 74 crystals, none a known magnet or with a U, 83 quadrupole couplings lay typically 10% from the measured ones, but small ones can be far off, and in four salts with nearly degenerate d orbitals Fe's Mössbauer splittings were mostly 1.6 to 3 times too large."}, "notes": ["The gradients are for atoms at rest. Vzz is the tensor's principal value of largest size. A coupling is the size of eQVzz/h, for the isotope's tabulated quadrupole moment Q (Stone, IAEA, INDC(NDS)-0833, 2021). A site's number counts its element's sites in the structure's order.", "The gradients are those of the magnetic state, whose order, uneven filling of the orbitals or slight distortion can give a site a gradient or an asymmetry that the structure's symmetry forbids. Where it makes a site's atoms differ, the largest is given. An NQR line leaves out the hyperfine field of that order, which would split it.", "The remaining notes are on the crystal's structure and ground state.", "In our tests on oxides, the gap in r²SCAN with a U missed measured ones by 0.5 eV on average, and was about as often too wide as too narrow.", "r²SCAN+U can choose the wrong magnetic order, or give one to a crystal that really has none.", "With a U, an order of the d orbitals can distort a crystal far more than it really does."], "caution": "Some of these results are doubtful; see the notes after them.", "structure": {"cell": {"a": 8.368, "b": 8.393, "c": 8.41, "alpha": 61.24, "beta": 61.39, "gamma": 61.41}, "sites": [["Fe", "1a", 0, 0, 0], ["Fe", "1a", 0.1406, 0.142, 0.1437], ["Fe", "1a", 0.4956, 0.4962, 0.4966], ["Fe", "1a", 0.6413, 0.6418, 0.6428], ["Fe", "1a", 0.7884, 0.7899, 0.7911], ["V", "1a", 0.2842, 0.286, 0.2869], ["P", "1a", 0.0948, 0.3949, 0.6845], ["P", "1a", 0.1905, 0.8942, 0.6007], ["P", "1a", 0.3947, 0.6838, 0.0953], ["P", "1a", 0.5977, 0.1908, 0.8958], ["P", "1a", 0.684, 0.0962, 0.3957], ["P", "1a", 0.8932, 0.6005, 0.1933], ["O", "1a", 0.0317, 0.8301, 0.6352], ["O", "1a", 0.0498, 0.3987, 0.216], ["O", "1a", 0.0814, 0.2384, 0.8811], ["O", "1a", 0.1443, 0.3228, 0.524], ["O", "1a", 0.1484, 0.9629, 0.7563], ["O", "1a", 0.2115, 0.053, 0.4006], ["O", "1a", 0.2405, 0.882, 0.0793], ["O", "1a", 0.2461, 0.4731, 0.6399], ["O", "1a", 0.3214, 0.5239, 0.1431], ["O", "1a", 0.3903, 0.7334, 0.5876], ["O", "1a", 0.3958, 0.2116, 0.0533], ["O", "1a", 0.472, 0.6372, 0.2475], ["O", "1a", 0.524, 0.1458, 0.3218], ["O", "1a", 0.5537, 0.6897, 0.8958], ["O", "1a", 0.5854, 0.3906, 0.735], ["O", "1a", 0.633, 0.0329, 0.8311], ["O", "1a", 0.6387, 0.2469, 0.4738], ["O", "1a", 0.6901, 0.8956, 0.5533], ["O", "1a", 0.7315, 0.5872, 0.3923], ["O", "1a", 0.7529, 0.1481, 0.9667], ["O", "1a", 0.8295, 0.6373, 0.034], ["O", "1a", 0.8825, 0.0831, 0.2405], ["O", "1a", 0.8943, 0.5527, 0.691], ["O", "1a", 0.9632, 0.7551, 0.1535]], "relaxed_in": "r²SCAN+U (U = 2.5 eV on Fe and 1 eV on V)", "starting_structure": "a calculated one from the Materials Project"}, "values": {"sites": {"Fe1": {"Vzz_1e21_V_per_m2": 2.19, "asymmetry": 0.15}, "Fe2": {"Vzz_1e21_V_per_m2": 21.3, "asymmetry": 0.56}, "Fe3": {"Vzz_1e21_V_per_m2": 1.55, "asymmetry": 0.39}, "Fe4": {"Vzz_1e21_V_per_m2": -2.46, "asymmetry": 0.15}, "Fe5": {"Vzz_1e21_V_per_m2": 1.83, "asymmetry": 0.34}, "V": {"Vzz_1e21_V_per_m2": -10.1, "asymmetry": 0.02, "Vzz_axis": "at 60° to its shortest bond (to O)", "isotope": "51V", "quadrupole_coupling_size_MHz": 12.7, "highest_NQR_line_MHz": 2.72}, "P1": {"Vzz_1e21_V_per_m2": 1.97, "asymmetry": 0.51}, "P2": {"Vzz_1e21_V_per_m2": 1.76, "asymmetry": 0.5}, "P3": {"Vzz_1e21_V_per_m2": 2.01, "asymmetry": 0.47}, "P4": {"Vzz_1e21_V_per_m2": 1.79, "asymmetry": 0.54}, "P5": {"Vzz_1e21_V_per_m2": 1.86, "asymmetry": 0.45}, "P6": {"Vzz_1e21_V_per_m2": 1.8, "asymmetry": 0.56}, "O1": {"Vzz_1e21_V_per_m2": 10.5, "asymmetry": 0.1, "isotope": "17O", "quadrupole_coupling_size_MHz": 6.49, "highest_NQR_line_MHz": 1.94}, "O2": {"Vzz_1e21_V_per_m2": 9.26, "asymmetry": 0.64, "isotope": "17O", "quadrupole_coupling_size_MHz": 5.73, "highest_NQR_line_MHz": 1.61}, "O3": {"Vzz_1e21_V_per_m2": 9.9, "asymmetry": 0.54, "isotope": "17O", "quadrupole_coupling_size_MHz": 6.13, "highest_NQR_line_MHz": 1.75}, "O4": {"Vzz_1e21_V_per_m2": 10.2, "asymmetry": 0.23, "isotope": "17O", "quadrupole_coupling_size_MHz": 6.34, "highest_NQR_line_MHz": 1.88}, "O5": {"Vzz_1e21_V_per_m2": 9.83, "asymmetry": 0.1, "isotope": "17O", "quadrupole_coupling_size_MHz": 6.08, "highest_NQR_line_MHz": 1.82}, "O6": {"Vzz_1e21_V_per_m2": 9.24, "asymmetry": 0.62, "isotope": "17O", "quadrupole_coupling_size_MHz": 5.72, "highest_NQR_line_MHz": 1.61}, "O7": {"Vzz_1e21_V_per_m2": 9.94, "asymmetry": 0.56, "isotope": "17O", "quadrupole_coupling_size_MHz": 6.15, "highest_NQR_line_MHz": 1.75}, "O8": {"Vzz_1e21_V_per_m2": 10.2, "asymmetry": 0.13, "isotope": "17O", "quadrupole_coupling_size_MHz": 6.31, "highest_NQR_line_MHz": 1.89}, "O9": {"Vzz_1e21_V_per_m2": 10.2, "asymmetry": 0.21, "isotope": "17O", "quadrupole_coupling_size_MHz": 6.28, "highest_NQR_line_MHz": 1.87}, "O10": {"Vzz_1e21_V_per_m2": 9.77, "asymmetry": 0.74, "isotope": "17O", "quadrupole_coupling_size_MHz": 6.05, "highest_NQR_line_MHz": 1.67}, "O11": {"Vzz_1e21_V_per_m2": 9.3, "asymmetry": 0.69, "isotope": "17O", "quadrupole_coupling_size_MHz": 5.76, "highest_NQR_line_MHz": 1.6}, "O12": {"Vzz_1e21_V_per_m2": 10.3, "asymmetry": 0.12, "isotope": "17O", "quadrupole_coupling_size_MHz": 6.36, "highest_NQR_line_MHz": 1.9}, "O13": {"Vzz_1e21_V_per_m2": 10.2, "asymmetry": 0.21, "isotope": "17O", "quadrupole_coupling_size_MHz": 6.33, "highest_NQR_line_MHz": 1.88}, "O14": {"Vzz_1e21_V_per_m2": 9.71, "asymmetry": 0.8, "isotope": "17O", "quadrupole_coupling_size_MHz": 6.01, "highest_NQR_line_MHz": 1.64}, "O15": {"Vzz_1e21_V_per_m2": 9.83, "asymmetry": 0.73, "isotope": "17O", "quadrupole_coupling_size_MHz": 6.08, "highest_NQR_line_MHz": 1.68}, "O16": {"Vzz_1e21_V_per_m2": 10.5, "asymmetry": 0.1, "isotope": "17O", "quadrupole_coupling_size_MHz": 6.52, "highest_NQR_line_MHz": 1.95}, "O17": {"Vzz_1e21_V_per_m2": 10.2, "asymmetry": 0.13, "isotope": "17O", "quadrupole_coupling_size_MHz": 6.34, "highest_NQR_line_MHz": 1.89}, "O18": {"Vzz_1e21_V_per_m2": 9.78, "asymmetry": 0.78, "isotope": "17O", "quadrupole_coupling_size_MHz": 6.05, "highest_NQR_line_MHz": 1.66}, "O19": {"Vzz_1e21_V_per_m2": 9.78, "asymmetry": 0.75, "isotope": "17O", "quadrupole_coupling_size_MHz": 6.05, "highest_NQR_line_MHz": 1.67}, "O20": {"Vzz_1e21_V_per_m2": 9.88, "asymmetry": 0.11, "isotope": "17O", "quadrupole_coupling_size_MHz": 6.12, "highest_NQR_line_MHz": 1.83}, "O21": {"Vzz_1e21_V_per_m2": 10.6, "asymmetry": 0.09, "isotope": "17O", "quadrupole_coupling_size_MHz": 6.54, "highest_NQR_line_MHz": 1.96}, "O22": {"Vzz_1e21_V_per_m2": 10.0, "asymmetry": 0.57, "isotope": "17O", "quadrupole_coupling_size_MHz": 6.19, "highest_NQR_line_MHz": 1.76}, "O23": {"Vzz_1e21_V_per_m2": 9.71, "asymmetry": 0.79, "isotope": "17O", "quadrupole_coupling_size_MHz": 6.01, "highest_NQR_line_MHz": 1.65}, "O24": {"Vzz_1e21_V_per_m2": 9.79, "asymmetry": 0.12, "isotope": "17O", "quadrupole_coupling_size_MHz": 6.06, "highest_NQR_line_MHz": 1.81}}}, "ground_state": {"method": "r²SCAN+U", "program": "dft", "energy_above_hull_meV_per_atom": 26, "magnetic_order": "ferrimagnetic"}, "notes_on_the_results": {"notes": ["By Löwdin's projections, V's d orbitals hold 3.07 electrons, and dxy + dx²−y² − (dxz + dyz)/2 − dz² is −0.62, with z along the axis of Vzz. These counts move charge from anions to cations, so they compare only between sites with like neighbours, and to about 0.03 electron. A positive imbalance makes Vzz more positive, but uneven p orbitals, which aren't counted, often outweigh it.", "Where the asymmetry is near 1, Vzz's sign and axis say little.", "The remaining notes are on the crystal's structure and ground state.", "The crystal's structure is within 0.1 Å of space group R3.", "The crystal's relaxation began in space group R3 with 36 atoms in the primitive cell, and didn't keep that symmetry.", "The electrons with a U may settle in several states, and this is the lowest that a search found in this cell."]}, "run_times": {"this_property": ["r²SCAN+U single point with electric field gradients (36 atoms, 5×5×5 k-mesh, spin-polarised): 4.2 min on 16 vCPUs (AMD EPYC).", "r²SCAN+U single point (36 atoms, 5×5×5 k-mesh, spin-polarised): 5.6 min on 16 vCPUs (AMD EPYC).", "Together these used 2.6 vCPU-hours."]}}